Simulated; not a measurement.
{"formula": "VCo2Ga3", "space_group": "P4/mmm", "property": "electric field gradients and quadrupole couplings", "method": {"name": "r²SCAN", "program": "dft", "known_error": "In our tests on 74 crystals, none a known magnet or with a U, 83 quadrupole couplings lay typically 10% from the measured ones, but small ones can be far off, and in four salts with nearly degenerate d orbitals Fe's Mössbauer splittings were mostly 1.6 to 3 times too large."}, "notes": ["The gradients are for atoms at rest. Vzz is the tensor's principal value of largest size. A coupling is the size of eQVzz/h, for the isotope's tabulated quadrupole moment Q (Stone, IAEA, INDC(NDS)-0833, 2021). A site's number counts its element's sites in the structure's order.", "The gradients are those of the magnetic state, whose order, uneven filling of the orbitals or slight distortion can give a site a gradient or an asymmetry that the structure's symmetry forbids. Where it makes a site's atoms differ, the largest is given. An NQR line leaves out the hyperfine field of that order, which would split it.", "The remaining notes are on the crystal's structure and ground state.", "r²SCAN puts the magnetic metals Cr, Fe and Co too low in energy beside many of their compounds, so one that has been made can seem unstable, most of all where that element is among its competing phases.", "r²SCAN can give a metal moments that are too large, or that the real one lacks, and can choose the wrong order."], "caution": "Some of these results are doubtful; see the notes after them.", "structure": {"cell": {"a": 2.731, "c": 10.148}, "sites": [["V", "1a", 0, 0, 0], ["Co", "2g", 0, 0, 0.3492], ["Ga", "1d", 0.5, 0.5, 0.5], ["Ga", "2h", 0.5, 0.5, 0.1945]], "relaxed_in": "r²SCAN", "starting_structure": "a calculated one from the Alexandria database"}, "values": {"sites": {"V": {"Vzz_1e21_V_per_m2": -0.92, "asymmetry": 0.0, "isotope": "51V", "quadrupole_coupling_size_MHz": 1.16, "highest_NQR_line_MHz": 0.249}, "Co": {"Vzz_1e21_V_per_m2": 3.23, "asymmetry": 0.0, "isotope": "59Co", "quadrupole_coupling_size_MHz": 32.8, "highest_NQR_line_MHz": 7.04}, "Ga1": {"Vzz_1e21_V_per_m2": -1.34, "asymmetry": 0.0, "Vzz_axis": "along c", "isotope": "69Ga", "quadrupole_coupling_size_MHz": 5.56, "highest_NQR_line_MHz": 2.78}, "Ga2": {"Vzz_1e21_V_per_m2": -4.81, "asymmetry": 0.0, "Vzz_axis": "along c", "isotope": "69Ga", "quadrupole_coupling_size_MHz": 19.9, "highest_NQR_line_MHz": 9.95}}}, "ground_state": {"method": "r²SCAN", "program": "dft", "energy_above_hull_meV_per_atom": 76, "magnetic_order": "antiferromagnetic"}, "notes_on_the_results": {"notes": ["By Löwdin's projections, Ga1's p orbital along the axis of Vzz holds 0.85 electrons, and the two across it 0.80 each on average; Ga2's p orbital along the axis of Vzz holds 0.93 electrons, and the two across it 0.77 each on average. These counts move charge from anions to cations, so they compare only between sites with like neighbours, and to about 0.03 electron. In our tests an imbalance of under 0.2 electron followed the gradient poorly.", "At V and Co, a coarser mesh of k-points may change the gradient by up to a quarter, or by 0.04 × 10²¹ V/m² where it is small."]}, "run_times": {"this_property": ["r²SCAN single point with electric field gradients, 2 runs (12 atoms, spin-polarised): 18 s (588 k-points) and 26 s (1,296 k-points) on 16 vCPUs (AMD EPYC).", "r²SCAN single point (12 atoms, 588 k-points, spin-polarised): 25 s on 16 vCPUs (AMD EPYC).", "Together these used 18 vCPU-minutes."]}}